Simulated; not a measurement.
{"material": "amorphous B₂Si₂O₇ on monolayer MoTe₂", "family": "amorphous insulators on monolayer channels", "design": {"channel": "MoTe2", "host": "Si", "guest": "B", "share": 0.5, "nitrogen": 0}, "what": "one periodic stack of amorphous B₂Si₂O₇ and monolayer MoTe₂, with two interfaces", "formula": "Mo12B30H8O109Si30Te24", "method": "A stack is periodic, with one perfect trigonal prismatic sheet of 12 formula units between the two faces of a film of the insulator. The film was melted and quenched alone by the learned potential PET-MAD, with every mass set to 25 u, and four hydrogens on each face, which extra anions balance (two H₂O in an oxide). Restraints kept it within 21 Å, the anions apart, and each hydrogen on an anion near its face. That potential, with D3's dispersion, laid the sheet on the film and set the stack's height. Then r²SCAN+rVV10 relaxed its atoms for up to about eight steps at Γ, and r²SCAN at one other k-point lined up the sheet and the film's middle by the potentials at their atoms. The insulator's edges are medians over 6 cells of the glass alone, which PET-MAD quenched and r²SCAN relaxed. They are from PBE0 with 1/ε∞ of exact exchange, in one snapshot of PET-MAD's zero-point and 300 K vibrations. The sheet is cut from the 2H crystal, as r²SCAN+rVV10 relaxes that. Its edges are the free sheet's in HSE06, each moved as spin–orbit coupling moves r²SCAN's. The code is our DFT code, but for the crystal, the spin–orbit shifts and the glass's ε∞, which are VASP's.", "check_against_measurements": {"summary": "This method failed its check, against 20 barriers for holes by photoemission on MoS₂ and WS₂ of one or more layers. A change of insulator was 1.31 eV off (root mean square), where 0.5 was allowed and predicting no change gives 1.28. The values were 1.0 eV off, and the worst, one each of TiO₂ and ZnO, 2.5 eV. Three changes of channel on silica were 0.95 eV off, against 0.57. Six conduction edges by internal photoemission were from 0.4 eV too low to 1.4 eV too high. These figures are from before hydrogen was tethered to the anions in the melt. The channel's gap, which the barrier for electrons subtracts, is unchecked, as are the density, the permittivity and the bonds.", "properties": {}}, "caveats": ["The barriers rest on the dipoles of the film's faces, which the potential and the assumed amount of hydrogen set, and the standard errors leave that out. The potential feels no long-range field, and nothing keeps a film unpolarised. So a stack's barriers are for the film's middle, between faces whose own can differ by 2 eV. An insulator that is grown on a sheet may meet it quite differently, and its screening of the sheet's gap isn't included.", "A stack has a gap if r²SCAN gives it over 0.3 eV at its one k-point. The others are averaged in, and the mean is unsound if they are the majority.", "By our own rule, a cell is partly crystallised if its cations' strongest Bragg peak is over half a perfect crystal's. Glassy ones have 0.15 to 0.4 of it, and some lie between.", "The hybrid's gaps of these glasses can miss those of real films by about 2 eV either way. Silica's is 9.9 eV against a measured 8.9 (Afanas'ev and Stesmans, 2000).", "The quick quench leaves defects in some films, such as molecules of water, or silicon with under four anions."], "against_photoemission": "This very pair wasn't compared. In the check's SiO₂ on multilayer MoTe₂, the insulator's conduction edge over the channel's valence edge is 0.28 eV below one group's measured value. This design may miss by another amount.", "this_stack": {"electron_barrier_ev": 2.047, "hole_barrier_ev": 7.006, "r2scan_gap_at_one_k_point_ev": 1.528}, "mean_of_all_stacks": {"electron_barrier_ev": 2.542, "hole_barrier_ev": 6.511, "percent_with_a_gap": 100.0}, "partly_crystallised": false, "strongest_bragg_peak_of_the_cations": 0.146, "closest_pair_across_without_hydrogen": {"atoms": "Te–O", "angstrom": 3.15}, "hydrogens_on_no_anion": 0, "oxygens_with_two_or_more_hydrogens": 0, "silicons_with_under_four_anions": 0, "quench_ps": 13.8, "structure_from_learned_potential": {"lattice_angstrom": [[12.271, 0.0, 0.0], [-6.135, 10.627, 0.0], [0.0, 0.0, 28.171]], "sites_fractional": [["Mo", 0.1595, 0.6629, 0.0559], ["Te", 0.8267, 0.3291, 0.9924], ["Te", 0.826, 0.3297, 0.1205], ["Mo", 0.3269, 0.9965, 0.0565], ["Te", 0.993, 0.6634, 0.9921], ["Te", 0.993, 0.6629, 0.12], ["Mo", 0.1604, 0.1633, 0.0569], ["Te", 0.827, 0.8297, 0.9925], ["Te", 0.8267, 0.8292, 0.1205], ["Mo", 0.3269, 0.4972, 0.0569], ["Te", 0.9938, 0.1632, 0.9931], ["Te", 0.993, 0.1633, 0.1199], ["Mo", 0.4934, 0.8296, 0.0568], ["Te", 0.1602, 0.4958, 0.9924], ["Te", 0.1596, 0.4973, 0.1202], ["Mo", 0.493, 0.3292, 0.0559], ["Te", 0.1597, 0.997, 0.9928], ["Te", 0.1607, 0.9962, 0.1204], ["Mo", 0.6601, 0.6635, 0.0564], ["Te", 0.3257, 0.3299, 0.9935], ["Te", 0.3279, 0.3303, 0.1203], ["Mo", 0.8266, 0.996, 0.0565], ["Te", 0.4933, 0.6631, 0.9927], ["Te", 0.4943, 0.6636, 0.1208], ["Mo", 0.6602, 0.1633, 0.0567], ["Te", 0.3271, 0.8298, 0.9928], ["Te", 0.3261, 0.8294, 0.1198], ["Mo", 0.8269, 0.496, 0.056], ["Te", 0.4943, 0.1632, 0.9927], ["Te", 0.4926, 0.1631, 0.1199], ["Mo", 0.9935, 0.8299, 0.0564], ["Te", 0.66, 0.4966, 0.9925], ["Te", 0.6593, 0.495, 0.1193], ["Mo", 0.9932, 0.3304, 0.0564], ["Te", 0.6598, 0.9957, 0.993], ["Te", 0.6599, 0.9968, 0.1206], ["O", 0.5533, 0.3662, 0.5891], ["O", 0.525, 0.48, 0.2788], ["Si", 0.5056, 0.0036, 0.7597], ["Si", 0.4507, 0.2066, 0.7643], ["B", 0.4416, 0.0836, 0.514], ["B", 0.1692, 0.4323, 0.2498], ["Si", 0.3637, 0.6532, 0.539], ["O", 0.6436, 0.0367, 0.5708], ["O", 0.2858, 0.6683, 0.7845], ["O", 0.5389, 0.358, 0.7641], ["B", 0.3643, 0.1383, 0.8614], ["O", 0.8296, 0.1523, 0.8862], ["Si", 0.0336, 0.4145, 0.6934], ["O", 0.72, 0.6116, 0.2226], ["Si", 0.4374, 0.1755, 0.4248], ["O", 0.5904, 0.0148, 0.8061], ["B", 0.4556, 0.4724, 0.3172], ["O", 0.925, 0.5094, 0.5762], ["Si", 0.7787, 0.1409, 0.591], ["O", 0.3157, 0.7577, 0.6974], ["B", 0.6764, 0.399, 0.4041], ["Si", 0.8127, 0.4342, 0.3221], ["O", 0.7014, 0.9433, 0.8542], ["O", 0.0094, 0.7055, 0.6757], ["O", 0.8619, 0.9203, 0.4779], ["O", 0.5113, 0.5638, 0.4342], ["O", 0.0726, 0.4008, 0.2807], ["Si", 0.26, 0.77, 0.7476], ["O", 0.0045, 0.9786, 0.5966], ["B", 0.0003, 0.1989, 0.543], ["B", 0.9863, 0.793, 0.6719], ["O", 0.4521, 0.9154, 0.6292], ["O", 0.2342, 0.3465, 0.6172], ["O", 0.4122, 0.101, 0.3751], ["O", 0.5194, 0.7529, 0.6668], ["O", 0.7556, 0.5215, 0.3035], ["O", 0.1538, 0.4895, 0.4613], ["O", 0.6222, 0.363, 0.2351], ["O", 0.426, 0.981, 0.539], ["O", 0.6755, 0.7321, 0.4923], ["B", 0.1826, 0.609, 0.4737], ["O", 0.9344, 0.5466, 0.7895], ["Si", 0.1957, 0.189, 0.4116], ["O", 0.7642, 0.8067, 0.7522], ["Si", 0.161, 0.4173, 0.5959], ["O", 0.2708, 0.4511, 0.8041], ["O", 0.9642, 0.4934, 0.7059], ["B", 0.2828, 0.0803, 0.6199], ["O", 0.2726, 0.7807, 0.8664], ["O", 0.4881, 0.4179, 0.8376], ["O", 0.355, 0.9051, 0.7713], ["O", 0.1794, 0.1472, 0.2273], ["Si", 0.966, 0.6115, 0.7354], ["B", 0.9789, 0.7906, 0.8494], ["O", 0.1774, 0.3071, 0.4244], ["O", 0.3368, 0.0296, 0.8848], ["B", 0.4466, 0.5554, 0.3945], ["O", 0.9629, 0.514, 0.327], ["O", 0.8198, 0.7403, 0.4328], ["O", 0.6316, 0.6227, 0.698], ["O", 0.5851, 0.4873, 0.5079], ["O", 0.9527, 0.2647, 0.7066], ["O", 0.8472, 0.6444, 0.7348], ["O", 0.4087, 0.165, 0.617], ["B", 0.9926, 0.644, 0.4604], ["O", 0.984, 0.0886, 0.6618], ["Si", 0.6558, 0.4584, 0.5495], ["O", 0.2577, 0.557, 0.2414], ["O", 0.2587, 0.5574, 0.5768], ["O", 0.7088, 0.5206, 0.4154], ["O", 0.9329, 0.9878, 0.7874], ["Si", 0.321, 0.9012, 0.2458], ["O", 0.6433, 0.1619, 0.2132], ["Si", 0.7257, 0.6604, 0.744], ["B", 0.5951, 0.9231, 0.8319], ["O", 0.4127, 0.9933, 0.2075], ["Si", 0.9388, 0.9343, 0.8393], ["O", 0.8102, 0.2854, 0.586], ["O", 0.3518, 0.2313, 0.8833], ["O", 0.6404, 0.5725, 0.788], ["O", 0.2195, 0.9876, 0.5875], ["O", 0.9321, 0.6342, 0.4189], ["O", 0.5495, 0.1695, 0.2968], ["B", 0.3326, 0.3911, 0.6476], ["Si", 0.2819, 0.5362, 0.759], ["O", 0.4054, 0.1496, 0.8165], ["Si", 0.648, 0.2517, 0.2554], ["O", 0.3299, 0.7733, 0.2506], ["O", 0.9106, 0.0163, 0.8773], ["O", 0.9664, 0.8866, 0.6732], ["O", 0.0441, 0.1455, 0.5117], ["O", 0.0722, 0.3241, 0.5547], ["O", 0.1081, 0.6565, 0.4611], ["O", 0.4298, 0.0789, 0.466], ["O", 0.3144, 0.4, 0.8796], ["O", 0.4225, 0.5155, 0.6465], ["O", 0.0214, 0.5166, 0.8588], ["Si", 0.3443, 0.7184, 0.842], ["B", 0.5564, 0.4495, 0.7962], ["B", 0.1166, 0.2128, 0.2314], ["Si", 0.4594, 0.8424, 0.6752], ["O", 0.0783, 0.4289, 0.6387], ["O", 0.2037, 0.6311, 0.3111], ["B", 0.8242, 0.3916, 0.5653], ["B", 0.264, 0.6551, 0.2682], ["O", 0.3343, 0.372, 0.3237], ["B", 0.295, 0.2459, 0.3255], ["O", 0.1685, 0.8424, 0.2294], ["O", 0.4402, 0.5864, 0.5203], ["B", 0.062, 0.8383, 0.2311], ["B", 0.8125, 0.0393, 0.8721], ["O", 0.9904, 0.1489, 0.2385], ["Si", 0.8832, 0.1212, 0.6867], ["O", 0.5419, 0.9438, 0.7161], ["O", 0.3274, 0.1575, 0.7315], ["O", 0.1154, 0.7251, 0.7505], ["O", 0.3399, 0.3161, 0.6822], ["O", 0.5299, 0.141, 0.7461], ["O", 0.5037, 0.5621, 0.3516], ["O", 0.4709, 0.1961, 0.5353], ["O", 0.8599, 0.7779, 0.8437], ["O", 0.0649, 0.9215, 0.8503], ["Si", 0.6574, 0.497, 0.2601], ["Si", 0.4096, 0.1049, 0.3179], ["O", 0.7439, 0.3726, 0.3722], ["O", 0.8147, 0.0128, 0.7268], ["Si", 0.0106, 0.017, 0.4835], ["Si", 0.9118, 0.6299, 0.558], ["O", 0.3573, 0.1982, 0.301], ["Si", 0.5527, 0.5924, 0.4886], ["O", 0.3264, 0.9636, 0.2976], ["O", 0.4155, 0.5854, 0.7344], ["O", 0.8824, 0.126, 0.5612], ["O", 0.9565, 0.8273, 0.2307], ["Si", 0.1895, 0.4412, 0.4135], ["O", 0.1825, 0.3422, 0.2263], ["O", 0.1965, 0.1701, 0.3545], ["O", 0.1629, 0.4736, 0.7257], ["O", 0.33, 0.5426, 0.396], ["Si", 0.4963, 0.9307, 0.5735], ["B", 0.2967, 0.1921, 0.6899], ["O", 0.0943, 0.4328, 0.3725], ["O", 0.7325, 0.3851, 0.5347], ["B", 0.2989, 0.4805, 0.8512], ["O", 0.5717, 0.3042, 0.4249], ["Si", 0.0758, 0.9162, 0.5679], ["B", 0.7848, 0.7954, 0.4671], ["O", 0.0078, 0.6997, 0.8534], ["O", 0.2894, 0.684, 0.4985], ["B", 0.8175, 0.6306, 0.422], ["O", 0.3126, 0.5905, 0.8691], ["O", 0.7831, 0.109, 0.6468], ["O", 0.3293, 0.2137, 0.4327], ["B", 0.8375, 0.9342, 0.7545], ["O", 0.7827, 0.3264, 0.2826], ["B", 0.386, 0.3481, 0.8654], ["O", 0.7672, 0.5928, 0.5711], ["O", 0.0806, 0.0613, 0.433], ["O", 0.2224, 0.0956, 0.6583], ["O", 0.4932, 0.804, 0.8354], ["O", 0.931, 0.6439, 0.5013], ["B", 0.9897, 0.9909, 0.6431], ["Si", 0.0824, 0.4942, 0.3239], ["O", 0.4653, 0.7902, 0.5597], ["B", 0.478, 0.2404, 0.58], ["B", 0.9845, 0.5871, 0.8329], ["O", 0.0094, 0.767, 0.5806], ["O", 0.0709, 0.9436, 0.5127], ["Si", 0.5018, 0.6201, 0.686], ["H", 0.2697, 0.199, 0.2284], ["H", 0.9585, 0.06, 0.2427], ["H", 0.8014, 0.6859, 0.2296], ["H", 0.5535, 0.087, 0.2107], ["H", 0.2962, 0.0221, 0.9151], ["H", 0.058, 0.5574, 0.8885], ["H", 0.7596, 0.1647, 0.8798], ["H", 0.2974, 0.8699, 0.8662]]}, "structure_after_r2scan": {"lattice_angstrom": [[12.271, 0.0, 0.0], [-6.135, 10.627, 0.0], [0.0, 0.0, 28.171]], "sites_fractional": [["Mo", 0.1599, 0.6522, 0.0545], ["Te", 0.8267, 0.3192, 0.9919], ["Te", 0.8271, 0.3203, 0.1199], ["Mo", 0.3291, 0.9859, 0.0555], ["Te", 0.9931, 0.6521, 0.991], ["Te", 0.9939, 0.6519, 0.1188], ["Mo", 0.1608, 0.1529, 0.0565], ["Te", 0.8269, 0.8196, 0.9914], ["Te", 0.8273, 0.8188, 0.1196], ["Mo", 0.3274, 0.4867, 0.0561], ["Te", 0.9955, 0.1532, 0.9925], ["Te", 0.9932, 0.153, 0.1195], ["Mo", 0.4935, 0.8181, 0.0557], ["Te", 0.1601, 0.4847, 0.9914], ["Te", 0.1597, 0.4869, 0.1193], ["Mo", 0.4939, 0.3189, 0.0553], ["Te", 0.1613, 0.9869, 0.9926], ["Te", 0.1611, 0.9842, 0.1194], ["Mo", 0.6603, 0.6532, 0.0552], ["Te", 0.3264, 0.3193, 0.9931], ["Te", 0.3285, 0.3199, 0.1201], ["Mo", 0.8279, 0.9857, 0.0557], ["Te", 0.4932, 0.6521, 0.9917], ["Te", 0.4945, 0.6528, 0.1201], ["Mo", 0.6607, 0.1535, 0.0562], ["Te", 0.3285, 0.8193, 0.9914], ["Te", 0.3259, 0.8173, 0.119], ["Mo", 0.827, 0.4859, 0.055], ["Te", 0.4957, 0.1535, 0.9918], ["Te", 0.4935, 0.1533, 0.1198], ["Mo", 0.9929, 0.8182, 0.0551], ["Te", 0.6596, 0.4859, 0.9912], ["Te", 0.6602, 0.4858, 0.1186], ["Mo", 0.9932, 0.3194, 0.0555], ["Te", 0.6606, 0.9861, 0.9926], ["Te", 0.6603, 0.9854, 0.1199], ["O", 0.5694, 0.3849, 0.5878], ["O", 0.5081, 0.4361, 0.2747], ["Si", 0.5192, 0.0144, 0.7575], ["Si", 0.4697, 0.2181, 0.7665], ["B", 0.4432, 0.0988, 0.514], ["B", 0.1587, 0.4198, 0.2539], ["Si", 0.3594, 0.6588, 0.5378], ["O", 0.6455, 0.0352, 0.571], ["O", 0.3064, 0.6861, 0.7851], ["O", 0.5589, 0.3696, 0.7635], ["B", 0.3703, 0.1486, 0.8595], ["O", 0.8483, 0.1765, 0.8866], ["Si", 0.0491, 0.4255, 0.6938], ["O", 0.7043, 0.6092, 0.2278], ["Si", 0.4347, 0.1839, 0.4231], ["O", 0.605, 0.0216, 0.8022], ["B", 0.4445, 0.4268, 0.3145], ["O", 0.9227, 0.5082, 0.5757], ["Si", 0.7806, 0.1457, 0.5885], ["O", 0.319, 0.7675, 0.6969], ["B", 0.6755, 0.4093, 0.4077], ["Si", 0.8077, 0.4315, 0.3255], ["O", 0.7019, 0.9627, 0.8617], ["O", 0.0206, 0.7295, 0.6834], ["O", 0.8663, 0.9233, 0.4875], ["O", 0.5087, 0.5684, 0.431], ["O", 0.0626, 0.3974, 0.2843], ["Si", 0.2759, 0.7831, 0.7492], ["O", 0.0075, 0.9704, 0.6028], ["B", 0.0056, 0.2026, 0.5438], ["B", 0.9442, 0.7772, 0.6904], ["O", 0.4492, 0.926, 0.6275], ["O", 0.2355, 0.3436, 0.6179], ["O", 0.4171, 0.107, 0.3751], ["O", 0.5116, 0.7576, 0.66], ["O", 0.743, 0.5097, 0.3054], ["O", 0.1919, 0.4934, 0.4603], ["O", 0.6459, 0.3632, 0.2314], ["O", 0.432, 0.9977, 0.5389], ["O", 0.6702, 0.7403, 0.4896], ["B", 0.188, 0.6004, 0.4696], ["O", 0.9134, 0.5735, 0.7796], ["Si", 0.1808, 0.1744, 0.4089], ["O", 0.7384, 0.823, 0.7538], ["Si", 0.1683, 0.42, 0.596], ["O", 0.2897, 0.4701, 0.8055], ["O", 0.9838, 0.5087, 0.7043], ["B", 0.2898, 0.0943, 0.6237], ["O", 0.251, 0.7835, 0.8593], ["O", 0.5055, 0.4344, 0.8354], ["O", 0.3686, 0.9212, 0.7699], ["O", 0.1318, 0.1179, 0.2291], ["Si", 0.992, 0.6318, 0.7304], ["B", 0.9563, 0.7878, 0.848], ["O", 0.1547, 0.2885, 0.4195], ["O", 0.317, 0.0337, 0.8808], ["B", 0.4449, 0.5276, 0.3896], ["O", 0.9581, 0.5177, 0.3297], ["O", 0.8353, 0.7509, 0.4405], ["O", 0.634, 0.6438, 0.6926], ["O", 0.5807, 0.4974, 0.5079], ["O", 0.9646, 0.2765, 0.7062], ["O", 0.8541, 0.695, 0.7248], ["O", 0.41, 0.193, 0.6176], ["B", 0.0068, 0.6405, 0.4551], ["O", 0.9855, 0.0919, 0.6627], ["Si", 0.6643, 0.4732, 0.5452], ["O", 0.2562, 0.5409, 0.2465], ["O", 0.2667, 0.5596, 0.5776], ["O", 0.7135, 0.5311, 0.4225], ["O", 0.9271, 0.9932, 0.7844], ["Si", 0.3361, 0.8895, 0.2494], ["O", 0.6528, 0.1484, 0.2201], ["Si", 0.7186, 0.6862, 0.7406], ["B", 0.5991, 0.9404, 0.8368], ["O", 0.4248, 0.9861, 0.2119], ["Si", 0.9319, 0.9414, 0.8372], ["O", 0.8015, 0.2849, 0.5804], ["O", 0.3539, 0.2438, 0.8766], ["O", 0.6495, 0.5855, 0.7821], ["O", 0.2293, 0.9972, 0.5928], ["O", 0.9359, 0.6401, 0.4183], ["O", 0.5458, 0.1839, 0.2969], ["B", 0.3308, 0.3907, 0.6499], ["Si", 0.2949, 0.5514, 0.7605], ["O", 0.4403, 0.1646, 0.8198], ["Si", 0.6557, 0.2477, 0.2569], ["O", 0.3429, 0.7601, 0.2522], ["O", 0.9157, 0.0316, 0.874], ["O", 0.9446, 0.8852, 0.68], ["O", 0.0561, 0.1488, 0.5162], ["O", 0.0747, 0.3281, 0.5558], ["O", 0.1059, 0.6247, 0.446], ["O", 0.4274, 0.0919, 0.4664], ["O", 0.3411, 0.427, 0.8803], ["O", 0.4202, 0.5151, 0.6466], ["O", 0.9908, 0.5078, 0.8438], ["Si", 0.343, 0.7332, 0.846], ["B", 0.5706, 0.4619, 0.7939], ["B", 0.0832, 0.1958, 0.2358], ["Si", 0.459, 0.8515, 0.6725], ["O", 0.092, 0.4384, 0.6393], ["O", 0.1994, 0.6295, 0.3113], ["B", 0.8217, 0.3947, 0.5614], ["B", 0.2669, 0.6444, 0.2702], ["O", 0.321, 0.3336, 0.3218], ["B", 0.2688, 0.2054, 0.3225], ["O", 0.1834, 0.8362, 0.2365], ["O", 0.4376, 0.5985, 0.5156], ["B", 0.0674, 0.8058, 0.2367], ["B", 0.8196, 0.059, 0.8744], ["O", 0.9603, 0.147, 0.2474], ["Si", 0.8899, 0.1338, 0.6854], ["O", 0.548, 0.9508, 0.7127], ["O", 0.3393, 0.1727, 0.7383], ["O", 0.1303, 0.7268, 0.7555], ["O", 0.3367, 0.3216, 0.6871], ["O", 0.5436, 0.152, 0.7434], ["O", 0.5032, 0.5088, 0.3518], ["O", 0.4726, 0.2104, 0.536], ["O", 0.842, 0.7857, 0.8416], ["O", 0.0505, 0.9161, 0.8468], ["Si", 0.6532, 0.4838, 0.2588], ["Si", 0.4088, 0.0931, 0.3175], ["O", 0.7443, 0.381, 0.3778], ["O", 0.812, 0.031, 0.7261], ["Si", 0.017, 0.0168, 0.4891], ["Si", 0.9283, 0.6363, 0.5546], ["O", 0.3189, 0.1461, 0.2981], ["Si", 0.5494, 0.6002, 0.4849], ["O", 0.3522, 0.9479, 0.3032], ["O", 0.4243, 0.6014, 0.7326], ["O", 0.8845, 0.1308, 0.5589], ["O", 0.9546, 0.7719, 0.2355], ["Si", 0.1902, 0.4311, 0.4091], ["O", 0.1627, 0.3242, 0.2312], ["O", 0.17, 0.139, 0.3533], ["O", 0.1747, 0.4842, 0.7277], ["O", 0.3272, 0.5114, 0.385], ["Si", 0.4957, 0.9392, 0.5722], ["B", 0.3033, 0.1997, 0.6961], ["O", 0.0898, 0.4396, 0.3755], ["O", 0.736, 0.3957, 0.5293], ["B", 0.3143, 0.5004, 0.8531], ["O", 0.5642, 0.3171, 0.426], ["Si", 0.0851, 0.9168, 0.5735], ["B", 0.7891, 0.8026, 0.4717], ["O", 0.9741, 0.6896, 0.8528], ["O", 0.2699, 0.6832, 0.502], ["B", 0.8252, 0.6396, 0.4261], ["O", 0.3116, 0.6031, 0.8706], ["O", 0.7936, 0.1263, 0.6448], ["O", 0.321, 0.215, 0.4283], ["B", 0.8271, 0.9492, 0.7541], ["O", 0.7819, 0.3178, 0.2901], ["B", 0.4016, 0.3661, 0.8634], ["O", 0.7836, 0.6094, 0.5617], ["O", 0.0766, 0.0511, 0.437], ["O", 0.2343, 0.1002, 0.6653], ["O", 0.4899, 0.8301, 0.8457], ["O", 0.9722, 0.6515, 0.5005], ["B", 0.9833, 0.9847, 0.6483], ["Si", 0.0764, 0.4962, 0.3254], ["O", 0.4581, 0.7976, 0.5578], ["B", 0.4838, 0.26, 0.58], ["B", 0.9588, 0.5905, 0.8253], ["O", 0.0247, 0.7665, 0.5815], ["O", 0.0801, 0.9476, 0.5185], ["Si", 0.4986, 0.6299, 0.6821], ["H", 0.2205, 0.1618, 0.222], ["H", 0.9167, 0.0566, 0.2494], ["H", 0.7947, 0.671, 0.2299], ["H", 0.5611, 0.075, 0.2156], ["H", 0.2643, 0.0252, 0.9081], ["H", 0.0133, 0.5235, 0.877], ["H", 0.7793, 0.1925, 0.888], ["H", 0.2771, 0.8718, 0.8657]]}, "definitions": "The barrier for holes is the channel's valence edge less the insulator's, and that for electrons is the insulator's conduction edge less the channel's. By our own rule, the glass's valence edge passes over one filled level for every 20 anions, which in oxides usually puts it 0.2 to 0.7 eV under the highest, and with nitrogen can put it further. Its conduction edge passes over up to as many empty levels that are spread over fewer than ten atoms.", "run_times": ["r²SCAN and HSE06 on the channel in our DFT code, 2 runs (3 to 12 atoms): 17 to 235 s each on 16 vCPUs (AMD EPYC, Intel Xeon).", "melt, quench and vibrations of the glass with PET-MAD, 6 runs (121 atoms): 1,122 to 1,188 s each on 4 vCPUs (Intel Xeon).", "r²SCAN relaxation of the glass in our DFT code, 6 runs (121 atoms): 136 to 361 s each on 16 vCPUs (AMD EPYC, Intel Xeon).", "levels of the glass in our DFT code, once with HSE06 and twice with dielectric-dependent PBE0, 6 runs (121 atoms): 180 to 384 s each on 16 vCPUs (AMD EPYC, Intel Xeon).", "melt and quench of the film with PET-MAD, 16 runs (177 atoms): 1,316 to 3,251 s each on 4 vCPUs (AMD EPYC, Intel Xeon).", "relaxation of the sheet on the film with PET-MAD and D3, 16 runs (213 atoms): 492 to 1,033 s each on 4 vCPUs (AMD EPYC, Intel Xeon).", "r²SCAN+rVV10 relaxation of the stack in our DFT code, 16 runs (213 atoms): 92 to 293 s each on 16 vCPUs (AMD EPYC, Intel Xeon)."]}